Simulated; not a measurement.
{"material": "Ni₁₃In₉", "family": "compounds of solder joints and wire bonds", "design": {"compound": "Ni13In9", "pad": "Ni", "solder": "In"}, "formula": "Ni13In9", "started_from": "a structure of the plain compound from a list of calculated crystals, which a learned potential may have relaxed", "space_group_of_that_start": "C2/m", "method": "r²SCAN, at 0 K, with the cell and atoms relaxed and without spin–orbit coupling", "check_against_measurements": {"summary": "For plain compounds the change of volume passed its check against diffraction, where differences between two missed by 1.6 percentage points (root mean square, 106 crystals), or 2.1 for those of Fe and Co (19). Differences in the heat missed calorimetry's by 11 kJ for each mole of atoms on 44 crystals, and by 9 on 8 of Fe and Co. Young's modulus was compared with measurements on 15, one of them calculated in another structure, while Fe₃Al, tried later, gave no value. The energy above rivals is unchecked.", "properties": {"change of volume": {"bar": "met", "least_change_taken_as_resolved": "2.2 percentage points"}, "heat of reaction": {"bar": "missed, with an error in a change of 11 kJ for each mole of atoms, against a bar of 8 and 27 for predicting no change", "least_change_taken_as_resolved": "11.1 kJ/mol of atoms"}, "Young's modulus": {"bar": "missed, with an error in a ratio of a factor of 1.33, against a bar of 1.22 and 1.58 for predicting no change", "least_change_taken_as_resolved": "34%"}}}, "warnings": "The compound is in the lowest of the ordered structures that were tried, which isn't always the one that is known, and it may form only when hot or under pressure. Most measured compounds of Cu, Ni, Fe and Co give out more heat than is calculated, so a positive heat needn't mean that one doesn't form. The rivals are the elements and a list of binary compounds, calculated in the same way, with no solid solutions or ternary compounds. Phonons aren't tested.", "volume_change_on_forming_from_the_solid_elements_percent": -14.57, "heat_of_formation_kJ_per_mole_of_atoms": -12.18, "energy_above_its_rivals_kJ_per_mole_of_atoms": 5.38, "rivals_lowest_mixture_by_shares_of_the_atoms": {"Ni": 0.182, "NiIn": 0.818}, "largest_move_of_an_atom_on_relaxing_angstrom": 0.03, "largest_strain_of_the_cells_shape_percent": 0.1, "passes_the_test_of_stability": true, "test_of_stability": "On relaxing, no atom moves by over 0.6 Å and the cell's shape strains by at most 12%. The crystal also lies at most 5 kJ for each mole of atoms above its rivals, or, if the compound without additives already lies above its own rivals, at most 5 kJ more than that.", "volume_cubic_angstrom_per_atom": 14.491, "density_g_per_cm3": 9.357, "structure_before_relaxing": {"cell_angstrom": [[5.249, -4.2121, 0.0], [5.249, 4.2121, 0.0], [-5.2414, 0.0, 7.4155]], "symbols": ["In", "In", "In", "In", "In", "In", "In", "In", "In", "Ni", "Ni", "Ni", "Ni", "Ni", "Ni", "Ni", "Ni", "Ni", "Ni", "Ni", "Ni", "Ni"], "fractional_positions": [[0.82907, 0.24744, 0.8072], [0.17597, 0.17597, 0.61803], [0.28705, 0.28705, 0.33332], [0.24744, 0.82907, 0.8072], [0.71295, 0.71295, 0.66668], [0.5, 0.5, 0.0], [0.17093, 0.75256, 0.1928], [0.75256, 0.17093, 0.1928], [0.82403, 0.82403, 0.38197], [0.06191, 0.54636, 0.8436], [0.0, 0.5, 0.5], [0.54417, 0.54417, 0.32413], [0.54636, 0.06191, 0.8436], [0.45583, 0.45583, 0.67587], [0.73508, 0.26492, 0.5], [0.26065, 0.26065, 0.01965], [0.45364, 0.93809, 0.1564], [0.73935, 0.73935, 0.98035], [0.93809, 0.45364, 0.1564], [0.26492, 0.73508, 0.5], [0.0, 0.0, 0.0], [0.5, 0.0, 0.5]]}, "structure_after_relaxing": {"cell_angstrom": [[5.198, -4.1761, 0.0004], [5.198, 4.1761, 0.0004], [-5.1899, 0.0, 7.3427]], "symbols": ["In", "In", "In", "In", "In", "In", "In", "In", "In", "Ni", "Ni", "Ni", "Ni", "Ni", "Ni", "Ni", "Ni", "Ni", "Ni", "Ni", "Ni", "Ni"], "fractional_positions": [[0.82932, 0.25253, 0.80948], [0.17524, 0.17524, 0.61793], [0.29036, 0.29036, 0.33408], [0.25253, 0.82932, 0.80948], [0.70964, 0.70964, 0.66592], [0.5, 0.5, -0.0], [0.17068, 0.74747, 0.19052], [0.74747, 0.17068, 0.19052], [0.82476, 0.82476, 0.38207], [0.06309, 0.54717, 0.84072], [0.0, 0.5, 0.5], [0.54733, 0.54733, 0.32381], [0.54717, 0.06309, 0.84072], [0.45267, 0.45267, 0.67619], [0.73597, 0.26403, 0.5], [0.25969, 0.25969, 0.01946], [0.45283, 0.93691, 0.15928], [0.74031, 0.74031, 0.98054], [0.93691, 0.45283, 0.15928], [0.26403, 0.73597, 0.5], [0.0, -0.0, -0.0], [0.5, -0.0, 0.5]]}, "hill_moduli_GPa": {"young": 142.5, "bulk": 141.0, "shear": 53.5}, "elastic_constants_in_the_relaxed_structures_axes_GPa": [[254.0, 80.3, 89.0, 0.0, 4.4, -0.0], [80.3, 222.0, 117.0, -0.0, 6.0, -0.0], [89.0, 117.0, 220.9, 0.0, -7.0, -0.0], [0.0, -0.0, 0.0, 59.9, -0.0, 5.2], [4.4, 6.0, -7.0, -0.0, 38.1, -0.0], [-0.0, -0.0, -0.0, 5.2, -0.0, 44.6]], "elasticity": "Voigt order xx, yy, zz, yz, xz, xy, with engineering shears, from stresses under strains of about 1% with the atoms relaxed. The moduli are Hill's means for random grains.", "run_times": ["r²SCAN relaxation of the cell, 2 runs (22 atoms): 329 to 373 s each on 16 vCPUs (AMD EPYC).", "r²SCAN relaxation in a strained cell, 10 runs (22 atoms): 377 to 1,111 s each on 16 vCPUs (AMD EPYC, Intel Xeon).", "r²SCAN bands in the DFT code (22 atoms): 166 s on 16 vCPUs (Intel Xeon)."]}